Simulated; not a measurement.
{"formula": "AcHIBr", "space_group": "R3m", "property": "band gap", "method": {"name": "HSE06, without phonons or spin–orbit coupling, but for the values that name the coupling", "program": "dft"}, "notes": ["HSE06's band edges were sought on its k-mesh, at points where the ground state's bands lie at or near their edges, and where its own levels pointed to a narrower gap. So a place that symmetry doesn't fix is usually taken from those bands, and is only rough.", "The change that spin–orbit coupling makes to the gap is from HSE06 made self-consistent with it.", "Coordinates of k are in the reciprocal axes of the conventional cell."], "values": {"band_gap_eV": 4.69, "gap_type": "indirect", "valence_top_at": "near k = (0, 0.1, 1)", "conduction_bottom_at": "zone-boundary point k = (0, 0, 1.5)", "least_direct_gap_eV": 4.76, "least_direct_gap_at": "near k = (0.03, 0.01, 1.5)", "band_gap_with_spin_orbit_eV": 4.42, "least_direct_gap_with_spin_orbit_eV": 4.51}, "structure": {"cell": {"a": 4.33, "c": 22.303}, "sites": [["Ac", "3a", 0, 0, 0], ["H", "3a", 0, 0, 0.3344], ["I", "3a", 0, 0, 0.7682], ["Br", "3a", 0, 0, 0.5793]], "relaxed_in": "r²SCAN+rVV10", "starting_structure": "a calculated one from the Alexandria database"}, "ground_state": {"method": "r²SCAN+rVV10", "program": "dft", "energy_above_hull_meV_per_atom": 0, "band_gap_eV": 4.18, "band_gap_with_spin_orbit_eV": 3.94, "magnetic_order": "none"}, "notes_on_the_results": {"notes": ["At their nearest, the two edges' k-points lie 0.22 Å⁻¹ apart."], "on_the_method": {"known_error": "In our tests on ten ionic halides to which it gave 4 to 6 eV, HSE06 was 1.1 to 2.6 eV narrower than the measured band gap."}}, "run_times": {"this_property": ["HSE06 single point with band energies, 2 runs (4 atoms): 13 s (49 k-points, bands at 5 k-points) and 14 s (32 k-points, bands at 3 k-points) on 16 vCPUs (AMD EPYC).", "HSE06+SOC single point with band energies (4 atoms, 32 k-points, bands at 3 k-points): 2.3 min on 16 vCPUs (AMD EPYC).", "Together these used 44 vCPU-minutes."]}}